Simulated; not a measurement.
{"formula": "LaAu2In", "space_group": "P6_3/mmc", "property": "Mössbauer parameters", "of": {"nucleus": "197Au"}, "method": {"name": "r²SCAN", "program": "dft", "known_error": "Those of linear gold(I) were 11 to 38% too small, and those of square-planar gold(III) up to 1.9 mm/s off, most of all where the measured one is near zero."}, "notes": ["Spin–orbit coupling is left out, which can move the gradients at and beside Au and In. In our tests it moved some heavy elements' by next to nothing, and Bi's in Bi₂Se₃ by over half.", "The line was fitted to shifts from −1.47 to +2.45 mm/s, so one outside that range may be further off."], "values": {"sites": {"Au": {"isomer_shift_mm_per_s": null, "quadrupole_splitting_mm_per_s": 0.11, "Vzz_1e21_V_per_m2": 1.05, "asymmetry": 0, "Vzz_axis": "along c (along its bonds to Au and La)"}}}, "structure": {"cell": {"a": 4.853, "c": 9.353}, "sites": [["La", "2c", "1/3", "2/3", 0.25], ["Au", "4f", "1/3", "2/3", 0.5904], ["In", "2a", 0, 0, 0]], "relaxed_in": "r²SCAN", "starting_structure": "a calculated one from the Open Quantum Materials Database"}, "ground_state": {"method": "r²SCAN", "program": "dft", "energy_above_hull_meV_per_atom": 12, "magnetic_order": "none"}, "notes_on_the_results": {"notes": ["The parameters are for atoms at rest. Velocities are for the γ ray of 77.3 keV. The splitting has the sign of eQVzz, for the ground level's tabulated quadrupole moment Q of +547 mb (Stone, IAEA, INDC(NDS)-0833, 2021).", "At Au the isomer shift comes out as +4.66 mm/s.", "By Löwdin's projections in the DFT code, Au's d orbitals hold 9.62 electrons, and dxy + dx²−y² − (dxz + dyz)/2 − dz² is −0.01, with z along the axis of Vzz. These counts move charge from anions to cations, so they compare only between sites with like neighbours, and to about 0.03 electron. A positive imbalance makes Vzz more positive, but uneven p orbitals, which aren't counted, often outweigh it.", "The isomer shift is against a source in Pt, from the density at the nucleus by a straight line that is fitted to the measured shifts of 12 sites. It misses those by nearly a fifth of their range, so the shift isn't given as a value."]}, "run_times": {"this_property": ["r²SCAN single point with electric field gradients (8 atoms, 2,601 k-points): 38 s on 4 vCPUs (Intel Xeon).", "r²SCAN single point with electric field gradients on a coarser k-mesh as a check (8 atoms, 1,183 k-points): 62 s on 4 vCPUs (Intel Xeon).", "r²SCAN single point (8 atoms, 600 k-points): 41 s on 4 vCPUs (Intel Xeon).", "Together these used 9.4 vCPU-minutes."]}}